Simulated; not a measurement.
{"formula": "Ni2RhPd", "space_group": "Pmmm", "property": "orbital make-up of the electronic states", "method": {"name": "r²SCAN, with Löwdin's projections of the states", "program": "our DFT code", "known_error": "In our tests on 61 crystals, our DFT code and VASP agreed within 0.05 eV on a centre and 1 point on a share nine times in ten, but another choice of orbitals often changes a share by 10 to 60% of itself, and typically moves a centre by 0.1 eV, or by 0.3 for an early metal's d and 0.7 for a metal's p."}, "notes": ["Our DFT code projects the states on free atoms' orbitals, made orthogonal by Löwdin's method, and our own script averages over energy, so counts and shares are approximate.", "A shell's centre is the mean energy of the middle 80% of its filled states, over all its element's atoms, and its marks are the means around their 10% and 90% points. Its count includes its share of the bonds, so a formally empty shell has one too.", "Energies are from the Fermi level, and states are counted down to −12 eV. A shell may have gaps between its marks, so its centre is a mean and needn't be a level. Weight in a distant band can pull a mark far out, and the centre too.", "Densities of states are of both spins, and are converged to about 5%, except beside narrow peaks and in dips. Those at the Fermi level are averaged over about 0.1 eV, so beside a steep edge they take in its tail.", "The rest of the states lies in shells that aren't named, such as most elements' outer s, or in no orbital, as between the atoms. Most metals' empty p shells aren't projected on, so their neighbours' counts and shares take in part of that weight.", "The remaining notes are on the crystal's structure and ground state.", "r²SCAN can give a metal moments that are too large, or that the real one lacks, and can choose the wrong order."], "caution": "The crystal's structure or ground state is in some doubt; see the notes after the results.", "values": {"filled_shells": {"Ni 3d": {"electrons_per_atom": 8.7, "centre_eV": -2.15, "lower_mark_eV": -4.2, "upper_mark_eV": -0.6}, "Rh 4d": {"electrons_per_atom": 8.3, "centre_eV": -2.95, "lower_mark_eV": -5.2, "upper_mark_eV": -0.6}, "Pd 4d": {"electrons_per_atom": 9.3, "centre_eV": -3.28, "lower_mark_eV": -5.2, "upper_mark_eV": -1.0}}, "states_at_the_fermi_level_per_eV_per_atom": 0.93, "mean_states_per_eV_per_atom_in_ranges_from_the_fermi_level": {"−1.5 to 0 eV": 1.7, "−0.3 to 0 eV": 1.01, "0 to 0.3 eV": 1.05, "0 to 1.5 eV": 0.72}, "shares_at_the_fermi_level_percent": {"Ni 3d": 53, "Rh 4d": 23, "Pd 4d": 15, "the rest": 10}, "states_at_the_fermi_level_per_eV_per_atom_of_its_element": {"Ni 3d": 0.98, "Rh 4d": 0.85, "Pd 4d": 0.54}}, "structure": {"cell": {"a": 2.646, "b": 3.585, "c": 5.344}, "sites": [["Ni", "2q", 0, 0, 0.2396], ["Rh", "1f", 0.5, 0.5, 0], ["Pd", "1h", 0.5, 0.5, 0.5]], "relaxed_in": "r²SCAN", "starting_structure": "a calculated one from the Alexandria database"}, "ground_state": {"method": "r²SCAN", "program": "our DFT code", "energy_above_hull_meV_per_atom": 40, "magnetic_order": "ferromagnetic"}, "notes_on_the_results": {"notes": ["Within 1.5 eV of the Fermi level the density of states, per eV and atom and averaged over about 0.1 eV, is highest (2.38) at the lower end of that range. Within 1.5 eV of the Fermi level it is lowest (0.26) at the upper end of that range.", "The remaining notes are on the crystal's structure and ground state.", "The ground state leaves out spin–orbit coupling, which is strong on Rh, and can change or remove the moments, and with them the order and any gap."]}, "run_times": {"this_property": ["Our DFT code, r²SCAN single point with density of states (4 atoms, 910 k-points, 5,400-point k-mesh for the density of states, spin-polarised): 17 s on 16 vCPUs (AMD EPYC)."]}}